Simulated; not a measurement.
{"formula": "Hg3VS2F6", "space_group": "C2/m", "property": "magnetic ground state among collinear orders", "method": {"name": "r²SCAN+U+rVV10 (U = 1 eV on V)", "program": "dft", "known_error": "On oxides and halides with a U in our tests, it told rightly whether a magnet has a net moment or is an antiferromagnet in 158 of 184, missed measured ordered moments by 0.3 μB on average, and gave an order to 10 of 11 that really have none. Its competing phases and elements may have used any of our builds. Put on one zero, their energies agreed within 0.13 meV per atom in nine of ten, but about one magnetic run in fifty ended in another state."}, "notes": ["The moments are spins alone, and a site's is that within a sphere whose radius is about 0.4 of its atom's shortest bond.", "The values with spin–orbit coupling rest on a further run, with no atom moved and the spins started along c. All the others leave it out.", "In our tests on five chlorides and bromides, the gap in r²SCAN with a U was up to 1.5 eV too narrow. We have tested no fluoride, whose gap may be several eV too narrow.", "A U can give moments to a compound with one d electron that really has none, as it does the metal SrVO₃, and VO₂, whose ions really pair.", "With a U, an order of the d orbitals can distort a crystal far more than it really does."], "caution": "Some of these results are doubtful; see the notes after them.", "structure": {"cell": {"a": 12.668, "b": 7.447, "c": 4.634, "beta": 110.16}, "sites": [["Hg", "2a", 0, 0, 0], ["Hg", "4f", 0.25, 0.25, 0.5], ["V", "2b", 0, 0.5, 0], ["S", "4i", 0.1364, 0, 0.5131], ["F", "4i", 0.4136, 0, 0.6006], ["F", "8j", 0.0937, 0.3184, 0.9389]], "relaxed_in": "r²SCAN+U+rVV10 (U = 1 eV on V)", "starting_structure": "a calculated one, made by putting other elements into a structure from the Materials Project or the Crystallography Open Database and relaxing it with the learned potential PET-OMat"}, "values": {"magnetic_order": "ferromagnetic", "kind_of_order_is_decided_in_this_method": false, "net_moment_μB_per_formula_unit": 1.0, "magnetisation_T": 0.057, "site_moments_μB": {"V": 0.77}, "with_spin_orbit": {"sizes_of_spin_moments_μB": {"V": 0.77}, "net_spin_moment_μB_per_formula_unit": 1.0}, "without_it_on_the_same_k_points": {"sizes_of_spin_moments_μB": {"V": 0.77}, "net_spin_moment_μB_per_formula_unit": 1.0}}, "ground_state": {"method": "r²SCAN+U+rVV10", "program": "dft", "energy_above_hull_meV_per_atom": 0}, "notes_on_the_results": {"notes": ["The lowest orders that were compared lie within 1 meV per magnetic atom of each other, so in this method the crystal would order only below about 10 K, if at all, unless other pairs of spins couple more strongly.", "The crystal's relaxation moved far from the starting structure.", "The crystal's relaxation began in space group R-3m with 12 atoms in the primitive cell, and didn't keep that symmetry.", "The magnetic order is undecided, since the lowest states are too close to rank with confidence. One of them has opposed spins and no net moment, and the values are for another.", "This is the lowest state found from ten collinear starts. With the full k-points, and relaxed only where that promised a gain, the best other state, in which the share of V–V pairs that are opposed is none at 4.63 Å and all at 7.35 Å, lies within 0.1 meV per V of it.", "The electrons with a U may settle in several states, and this is the lowest that a search found in this cell. The orbitals with a U have less symmetry than the starting structure, and the atoms were free to follow. A run that starts from free atoms' orbitals, with high parallel spins, ends instead in a metal. That lies 26 meV per atom above the lowest state that a search of the orbitals finds, with both on a starting guess that a learned potential had relaxed and DFT hadn't."]}}